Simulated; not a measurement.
{"formula": "LaPt2", "space_group": "P6/mmm", "property": "magnetic ground state among collinear orders", "method": {"name": "r²SCAN", "program": "dft", "known_error": "On metals with no moment on V to Ni or in an f shell in our tests, it told rightly whether a magnet has a net moment or is an antiferromagnet in 4 of 7, gave moments to 7 of 18 that have no magnetic order, and made weak magnets' moments several times too large. Its competing phases and elements may have used any of our builds. Put on one zero, their energies agreed within 0.13 meV per atom in nine of ten, but about one magnetic run in fifty ended in another state."}, "notes": ["The moments are spins alone, and a site's is that within a sphere whose radius is about 0.4 of its atom's shortest bond.", "The values with spin–orbit coupling rest on a further run, with no atom moved and the spins started along c. All the others leave it out."], "caution": "Some of these results are doubtful; see the notes after them.", "values": {"magnetic_order": "ferromagnetic", "kind_of_order_is_decided_in_this_method": false, "net_moment_μB_per_formula_unit": 0.3, "magnetisation_T": 0.051, "site_moments_μB": {"Pt": 0.14}, "spin_polarisation_at_fermi_level_percent": -18, "with_spin_orbit": {"net_spin_moment_μB_per_formula_unit": 0.0}, "without_it_on_the_same_k_points": {"net_spin_moment_μB_per_formula_unit": 0.3}, "list_of_orders": [{"order": "parallel spins", "energy_meV_per_magnetic_atom": -1.1}, {"order": "no moments", "energy_meV_per_magnetic_atom": 0}]}, "structure": {"cell": {"a": 4.479, "c": 3.97}, "sites": [["La", "1a", 0, 0, 0], ["Pt", "2d", "1/3", "2/3", 0.5]], "relaxed_in": "r²SCAN", "starting_structure": "a calculated one from the Alexandria database"}, "ground_state": {"method": "r²SCAN", "program": "dft", "energy_above_hull_meV_per_atom": 80}, "notes_on_the_results": {"notes": ["By their coarse meshes of k-points, the list's energies can be several meV off.", "The polarisation is averaged over about 0.1 eV, and is negative since it favours the minority spin.", "Another structure of this formula, a measured one (COD 1523578) in space group Fd-3m, lies 70 meV per atom below the crystal.", "The magnetic order is undecided, since the lowest states are too close to rank with confidence. One of them has no moments, and the values are for another. DFT often gives a metal weak moments that the real one lacks, so this one's may not be real.", "No state is clearly lower than this one, of those found from seven collinear starts. The list's distances and energies, per Pt, are from rougher runs with fewer k-points, on the structure relaxed from parallel spins. With the two compared states relaxed and with the full k-points, the best other state lies 1.9 meV per Pt higher. One rougher run, whose opposed spins are slight within the atomic spheres, ended level with parallel spins, and isn't counted among the other states.", "Its states at the Fermi level have no value with spin–orbit coupling, since the ground state and the further runs with it and without it don't all have the same net moment, which may or may not be the coupling's doing.", "The moments vanish in a run with spin–orbit coupling, so the magnetic order that is given may exist only without it."]}}